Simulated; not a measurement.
{"formula": "Ba2GeAs2", "space_group": "P2_1/c", "property": "effective masses", "method": {"name": "r²SCAN+rVV10 without spin–orbit coupling or phonons, as the bare bands' conductivity masses, averaged over each edge's carriers at 300 K", "program": "The DFT code and BoltzTraP2 26.3.1", "known_error": "In our tests against HSE06 with spin–orbit coupling, r²SCAN's mean masses were 8% off for the electrons of 12 semiconductors and 13% off for the holes of nine, which were mostly too light."}, "notes": ["A carrier's mass is the harmonic mean over directions.", "The distance to the next band is the least at one k-point, among the states within 0.1 eV of the edge.", "Coordinates of k are in the reciprocal axes of the conventional cell."], "caution": "The crystal's structure or ground state is in some doubt; see the notes after the results.", "values": {"electron_mass_mₑ": 0.6, "electron_masses_by_direction_mₑ": {"at 2° from c": 0.3, "along b": 0.74, "at 2° from the normal to the bc plane": 3.6}, "electron_density_of_states_mass_mₑ": 1.7, "effective_density_of_conduction_states_at_300_K_per_cm3": 5.8e+19, "conduction_bottom_at": "near k = (0.13, 0, 0.37)", "distance_to_the_next_conduction_band_eV": 0.08, "hole_mass_mₑ": 0.91, "hole_masses_by_direction_mₑ": {"at 7° from the normal to the bc plane": 0.58, "at 7° from c": 1.2, "along b": 1.3}, "hole_density_of_states_mass_mₑ": 0.85, "effective_density_of_valence_states_at_300_K_per_cm3": 2e+19, "valence_top_at": "Γ", "distance_to_the_next_valence_band_eV": 0.12}, "structure": {"cell": {"a": 8.743, "b": 9.69, "c": 7.662, "beta": 106.04}, "sites": [["Ba", "4e", 0.0034, 0.1418, 0.2577], ["Ba", "4e", 0.4824, 0.6625, 0.1022], ["Ge", "4e", 0.3604, 0.0318, 0.9756], ["As", "4e", 0.2363, 0.6003, 0.6637], ["As", "4e", 0.2436, 0.099, 0.6671]], "relaxed_in": "r²SCAN+rVV10", "starting_structure": "a calculated one from the Materials Project"}, "ground_state": {"method": "r²SCAN+rVV10", "program": "dft", "energy_above_hull_meV_per_atom": 0, "magnetic_order": "none"}, "notes_on_the_results": {"notes": ["The conduction band comes within 0.02 eV of its bottom at a point near k = (0.13, 0, −0.35) too.", "The remaining notes are on the crystal's structure and ground state.", "At its size, the gap in r²SCAN+rVV10 is typically 20 to 40% too narrow, by our tests, and can be under half the real one."]}, "run_times": {"this_property": ["r²SCAN+rVV10 single point with band energies, 7 runs (20 atoms, 40 k-points): from 11 s (bands at 1 k-point) to 94 s (bands at 320 k-points) on 16 vCPUs (AMD EPYC), summing to 5.4 min.", "BoltzTraP2, band interpolation and Boltzmann transport (20 atoms, 5 bands, 730 irreducible k-points): 13 s on 4 vCPUs (AMD EPYC).", "Together these used 87 vCPU-minutes."]}}